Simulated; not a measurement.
{"formula": "RbSrCl3", "space_group": "Pm-3m", "property": "orbital make-up of the electronic states", "method": {"name": "r²SCAN+rVV10, with Löwdin's projections of the states", "program": "our DFT code", "known_error": "In our tests on 61 crystals, our DFT code and VASP agreed within 0.05 eV on a centre and 1 point on a share nine times in ten, but another choice of orbitals often changes a share by 10 to 60% of itself, and typically moves a centre by 0.1 eV, or by 0.3 for an early metal's d and 0.7 for a metal's p."}, "notes": ["Our DFT code projects the states on free atoms' orbitals, made orthogonal by Löwdin's method, and our own script averages over energy, so counts and shares are approximate.", "A shell's centre is the mean energy of the middle 80% of its filled states, over all its element's atoms, and its marks are the means around their 10% and 90% points. Its count includes its share of the bonds, so a formally empty shell has one too.", "Energies are from the valence-band top, and states are counted down to −17 eV. A shell may have gaps between its marks, so its centre is a mean and needn't be a level. Weight in a distant band can pull a mark far out, and the centre too.", "The shares of the highest filled and the lowest empty state are means over any states that are degenerate with them. Those within 0.3 eV can differ, since a flatter band nearby can outweigh that state.", "The empty d shell of Sr is projected on for the shares, and not for the counts.", "The d shell of Sr is wide enough to take in part of the neighbours' states, so its weight in the filled states can be too high.", "These states are calculated without spin–orbit coupling, which would split Rb 4p.", "The remaining notes are on the crystal's structure and ground state.", "The gap of a halide in r²SCAN+rVV10 is typically 25 to 35% too narrow, by our tests."], "caution": "Some of these results are doubtful; see the notes after them.", "values": {"filled_shells": {"Rb 4p": {"electrons_per_atom": 6.0, "centre_eV": -9.1, "lower_mark_eV": -9.1, "upper_mark_eV": -9.1}, "Cl 3p": {"electrons_per_atom": 5.8, "centre_eV": -0.79, "lower_mark_eV": -1.4, "upper_mark_eV": -0.2}}, "shares_within_0.3_eV_of_the_valence_band_top_percent": {"Cl 3p": 99, "the rest": 1}, "shares_within_0.3_eV_of_the_conduction_band_bottom_percent": {"Cl 3p": 2, "the rest": 98}, "shares_of_the_highest_filled_state_percent": {"Cl 3p": 100}, "shares_of_the_lowest_empty_state_percent": {"the rest": 100}}, "structure": {"cell": {"a": 5.606}, "sites": [["Rb", "1a", 0, 0, 0], ["Sr", "1b", 0.5, 0.5, 0.5], ["Cl", "3c", 0, 0.5, 0.5]], "relaxed_in": "r²SCAN+rVV10", "starting_structure": "a calculated one from the Materials Cloud three-dimensional crystals database, as copied in the data set Massive Atomic Diversity"}, "ground_state": {"method": "r²SCAN+rVV10", "program": "our DFT code", "energy_above_hull_meV_per_atom": 96, "magnetic_order": "none"}, "notes_on_the_results": {"notes": ["The highest energy at which Rb 4p holds most of the states is −9.07 eV, and the next band begins 7.00 eV above that.", "The rest of the states lies in shells that aren't named, such as most elements' outer s, or in no orbital, as between the atoms. At the conduction-band bottom it is so large that the named shells are a poor description. Most metals' empty p shells aren't projected on, so their neighbours' counts and shares take in part of that weight.", "The remaining notes are on the crystal's structure and ground state.", "Another structure of this formula, one built by analogy with a form of RbSrI₃, in space group Cmcm, lies 67 meV per atom below the crystal."]}, "run_times": {"this_property": ["Our DFT code, r²SCAN+rVV10 single point with density of states, 2 runs (5 atoms, 5×5×5 k-mesh, 10×10×10 k-mesh for the density of states): 11 to 12 s each on 4 vCPUs (AMD EPYC).", "Of these, the runs added for the analysis of the shells (methods run: r²SCAN+rVV10) used 48 vCPU-seconds.", "Of these, the runs added for the analysis of the band edges (methods run: r²SCAN+rVV10) used 44 vCPU-seconds.", "A calculation may also rest on runs that weren't added for it."]}}